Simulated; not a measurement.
{"formula": "MgGe4V8O16F8", "space_group": "P1", "property": "effective masses", "method": {"name": "r²SCAN+U without spin–orbit coupling or phonons, as the bare bands' conductivity masses, averaged over each edge's carriers at 300 K", "program": "The DFT code and BoltzTraP2 26.3.1"}, "notes": ["A carrier's mass is the harmonic mean over directions.", "The distance to the next band is the least at one k-point, among the states within 0.1 eV of the edge.", "The moments are held in their order, which a real crystal may have lost at 300 K. Another order, even of nearly the same energy, can halve or double a heavy mass.", "Values are capped at 50 mₑ. A heavier mass is only rough, and the interpolation's noise can make it far too light.", "These masses can depend strongly on the U, and with the same U two codes differed by a quarter in one of our tests. Real carriers in such a crystal may hop as small polarons, which are left out.", "The remaining notes are on the crystal's structure and ground state.", "In our tests on oxides, the gap in r²SCAN with a U missed measured ones by 0.5 eV on average, and was about as often too wide as too narrow.", "r²SCAN+U can choose the wrong magnetic order, or give one to a crystal that really has none."], "caution": "Some of these results are doubtful; see the notes after them.", "values": {"electron_mass_mₑ": "over 50", "electron_masses_by_direction_mₑ": {"along a": "over 50", "along c": "over 50", "along b": "over 50"}, "electron_density_of_states_mass_mₑ": 16, "effective_density_of_conduction_states_at_300_K_per_cm3": 1.5e+21, "distance_to_the_next_conduction_band_of_its_spin_eV": 0.25, "hole_mass_mₑ": "over 50", "hole_masses_by_direction_mₑ": {"along a": 30, "along c": "over 50", "along b": "over 50"}, "hole_density_of_states_mass_mₑ": 12, "effective_density_of_valence_states_at_300_K_per_cm3": 1e+21, "distance_to_the_next_valence_band_of_its_spin_eV": 0.11}, "structure": {"cell": {"a": 5.035, "b": 8.959, "c": 9.518, "alpha": 89.77, "beta": 89.91, "gamma": 91.32}, "sites": [["Mg", "1a", 0.0084, 0.006, -0.0015], ["Ge", "1a", 0.0108, 0.3113, 0.1655], ["Ge", "1a", 0.2364, 0.7726, 0.0383], ["Ge", "1a", 0.5078, 0.7971, 0.5402], ["Ge", "1a", 0.7146, 0.2993, 0.6501], ["V", "1a", 0.0223, 0.9603, 0.7076], ["V", "1a", 0.0206, 0.6319, 0.732], ["V", "1a", 0.1999, 0.1368, 0.4653], ["V", "1a", 0.2087, 0.4675, 0.4692], ["V", "1a", 0.5147, 0.1464, 0.9661], ["V", "1a", 0.5224, 0.4558, 0.9656], ["V", "1a", 0.6883, 0.9635, 0.2368], ["V", "1a", 0.7238, 0.6374, 0.2325], ["O", "1a", 0.0552, 0.3041, 0.3468], ["O", "1a", 0.1572, 0.8022, 0.858], ["O", "1a", 0.312, 0.3005, 0.0738], ["O", "1a", 0.3187, 0.6419, 0.5988], ["O", "1a", 0.33, 0.9582, 0.5886], ["O", "1a", 0.3749, 0.9539, 0.0785], ["O", "1a", 0.4032, 0.2995, 0.5641], ["O", "1a", 0.4113, 0.6232, 0.0923], ["O", "1a", 0.5575, 0.7913, 0.3592], ["O", "1a", 0.6651, 0.3019, 0.833], ["O", "1a", 0.8177, 0.7979, 0.6308], ["O", "1a", 0.8298, 0.4657, 0.113], ["O", "1a", 0.8285, 0.1476, 0.1107], ["O", "1a", 0.8976, 0.1409, 0.5998], ["O", "1a", 0.9087, 0.458, 0.6028], ["O", "1a", 0.9146, 0.8042, 0.1147], ["F", "1a", 0.0105, 0.9867, 0.3593], ["F", "1a", 0.0427, 0.6179, 0.3548], ["F", "1a", 0.1868, 0.1093, 0.8418], ["F", "1a", 0.1975, 0.4879, 0.8461], ["F", "1a", 0.4926, 0.1167, 0.3397], ["F", "1a", 0.5255, 0.492, 0.3523], ["F", "1a", 0.7113, 0.6109, 0.8514], ["F", "1a", 0.7331, 0.9916, 0.8557]], "relaxed_in": "r²SCAN+U (U = 1 eV on V)", "starting_structure": "a calculated one from the Materials Project"}, "ground_state": {"method": "r²SCAN+U", "program": "dft", "energy_above_hull_meV_per_atom": 95, "magnetic_order": "antiferromagnetic"}, "notes_on_the_results": {"notes": ["Electrons: 110 mₑ along a, 6100 along c and over 100000 along b, with a harmonic mean of 340. Their density-of-states mass, with all bands and valleys, is 15.6 mₑ. At the edge's own wavevector, the next band of its spin lies 0.25 eV higher. Among the states within 0.1 eV of the edge, that vertical distance is no smaller.", "Holes: 29.7 mₑ along a, 1500 along c and over 100000 along b, with a harmonic mean of 87. Their density-of-states mass, with all bands and valleys, is 12.0 mₑ. At the edge's own wavevector, the next band of its spin lies 0.13 eV lower. Among the states within 0.1 eV of the edge, that vertical distance falls to about 0.11 eV.", "The gap of these bands, 0.57 eV, is well under HSE06's, 1.61, but HSE06 can overstate the gaps of such compounds, so either may be the nearer.", "The real crystal may be a metal, without these band edges.", "The magnetic cell is twice as large as the crystal's primitive cell. That folds the bands, so the next band can be the same one, brought from another wavevector."], "on_the_method": {"known_error": "We have no test on magnets or on bands as narrow as its electrons' and holes', whose masses depend strongly on the functional and the U, and whose real carriers often hop as small polarons."}}, "run_times": {"this_property": ["r²SCAN+U single point with band energies, 4 runs (74 atoms, 48 k-points, spin-polarised): from 3.5 min (bands at 36 k-points) to 52 min (bands at 320 k-points) on 16 vCPUs, summing to 1.7 h.", "BoltzTraP2, band interpolation and Boltzmann transport (74 atoms, 24 bands, 36 irreducible k-points): 5 s on 4 vCPUs (AMD EPYC).", "Together these used 27 vCPU-hours."]}}